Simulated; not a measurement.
{"formula": "CaWO4", "space_group": "I4_1/a", "property": "lattice thermal conductivity", "of": {"temperature_K": 300}, "method": {"name": "the phonons' Boltzmann equation with three-phonon, four-phonon and isotope scattering, and wave-like tunnelling between branches, on forces from r²SCAN", "program": "The DFT code, phono3py 4.13 and FourPhonon 1.3, with our own scripts for the force constants", "known_error": "In our test of r²SCAN near 300 K on 44 crystals that are bonded in three dimensions, it lay typically 13% above single crystals' measured values and 50% above polycrystals', and one in ten was off by a factor of 2."}, "notes": ["The conductivity is a mean over directions, for the perfect lattice as it is at 0 K, whether or not that survives to this temperature.", "The force constants were fitted to the forces in 118 randomly displaced supercells, with Born charges found by perturbation theory with r²SCAN.", "The strongest bonds set the cubic forces' share, which says little of a loosely held atom.", "The carriers' medians are weighted by the heat that each mode carries, and that of the free path needn't be the product of the other two. These medians follow whichever modes still carry the heat, so more scattering can raise them.", "Branches are counted from the lowest at each wavevector.", "The phonons' mesh has 810 wavevectors, and a listed mode's share of the heat is that of all its equivalent wavevectors together. The modes nearest Γ also stand for the longer waves that the mesh misses, so their shares, and those of the lowest frequencies, depend on the mesh.", "Tunnelling between branches is in the conductivity, and is left out of the shares of the heat and of the medians. Tunnelling isn't calculated again for any figure in grains, with one isotope or without four-phonon scattering.", "The grains' walls are taken to scatter every phonon.", "Wavevectors q are in the reciprocal axes of the conventional cell.", "The values leave out spin–orbit coupling.", "The remaining notes are on the crystal's structure and ground state.", "In a wide-gap oxide of Ti, V, Nb, Ta, Mo or W, the gap in r²SCAN is typically 0 to 15% below the measured edge of absorption, by our tests."], "values": {"conductivity_W_per_m_K": 2.8, "conductivity_by_axis_W_per_m_K": {"a": 2.9, "b": 2.9, "c": 2.6}, "isotopically_pure_conductivity_W_per_m_K": 2.8, "conductivity_in_100_nm_grains_W_per_m_K": 2.4, "lattice_thermal_diffusivity_mm2_per_s": 1.2, "isochoric_heat_capacity_MJ_per_m3_K": 2.4, "heat_carriers": {"median_free_path_nm": 11, "median_speed_km_per_s": 2.3, "median_lifetime_ps": 4.7, "percent_of_heat_capacity_that_carries_half_the_heat": 1.7}, "frequency_below_which_heat_is_carried_cm-1": {"50%": 57, "90%": 297}, "percent_of_heat_by_frequency_cm-1": {"0 to 50": 43, "50 to 100": 29, "100 to 150": 5, "150 to 200": 5, "200 to 250": 6, "250 to 300": 4, "300 to 350": 4, "350 to 400": 2, "over 400": 4}, "percent_of_heat_by_branch": {"1": 19, "2": 26, "3": 23, "4": 4, "5": 2, "6": 2, "7 to 36": 24}, "modes_that_carry_the_most_heat": [{"branch": 3, "at": "q = (1/9, 0, 0)", "equivalent_wavevectors": 4, "frequency_cm-1": 35, "speed_km_per_s": 5.0, "lifetime_ps": 18, "percent_of_heat": 4.6}, {"branch": 3, "at": "q = (1/9, 0, 1/5)", "equivalent_wavevectors": 8, "frequency_cm-1": 41, "speed_km_per_s": 4.3, "lifetime_ps": 10, "percent_of_heat": 3.3}, {"branch": 2, "at": "q = (1/9, 0, 0)", "equivalent_wavevectors": 4, "frequency_cm-1": 17, "speed_km_per_s": 3.4, "lifetime_ps": 22, "percent_of_heat": 2.7}, {"branch": 2, "at": "q = (1/9, 0, 1/5)", "equivalent_wavevectors": 8, "frequency_cm-1": 26, "speed_km_per_s": 2.7, "lifetime_ps": 21, "percent_of_heat": 2.7}, {"branch": 3, "at": "q = (0, 0, 1/5)", "equivalent_wavevectors": 2, "frequency_cm-1": 26, "speed_km_per_s": 4.3, "lifetime_ps": 35, "percent_of_heat": 2.6}, {"branch": 2, "at": "q = (1/9, 1/9, 0)", "equivalent_wavevectors": 4, "frequency_cm-1": 24, "speed_km_per_s": 3.5, "lifetime_ps": 22, "percent_of_heat": 2.4}, {"branch": 1, "at": "q = (1/9, 0, 1/5)", "equivalent_wavevectors": 8, "frequency_cm-1": 21, "speed_km_per_s": 2.5, "lifetime_ps": 17, "percent_of_heat": 1.8}, {"branch": 1, "at": "q = (1/9, 0, 0)", "equivalent_wavevectors": 4, "frequency_cm-1": 16, "speed_km_per_s": 2.3, "lifetime_ps": 29, "percent_of_heat": 1.7}], "heat_capacity_weighted_anharmonic_linewidth_percent_of_frequency": 2.8, "cubic_forces_at_classical_thermal_displacements_percent_of_harmonic": 14, "four_phonon_percent_of_heat_carrying_phonons_scattering": 5, "tunnelling_percent_of_conductivity": 13}, "measured": ["Measured: thermal conductivity 4.6 W/(m K) (single crystal)."], "structure": {"origin_choice": 2, "cell": {"a": 5.243, "c": 11.342}, "sites": [["Ca", "4a", 0, 0.25, 0.125], ["W", "4b", 0, 0.25, 0.625], ["O", "16f", 0.1533, 0.0086, 0.711]], "relaxed_in": "r²SCAN", "starting_structure": "a measured one from the Crystallography Open Database"}, "ground_state": {"method": "r²SCAN", "program": "dft", "energy_above_hull_meV_per_atom": 0, "magnetic_order": "none"}, "notes_on_the_results": {"notes": ["The conductivity would be 5% higher without four-phonon scattering, and 1% lower in the relaxation-time approximation.", "Our own correction for the longest sound waves, which phono3py's mesh samples poorly, gives 10% of the conductivity.", "A separate calculation of its harmonic spectrum, by frozen waves, found no imaginary mode at its own wavevectors.", "The remaining notes are on the crystal's structure and ground state.", "An estimate puts this formula's other structure higher. It rests on a stored DFT result in the DFT code's r²SCAN+rVV10, shifted by a fit to the scale of the DFT code's r²SCAN. Only the shift depends on a structure that a learned potential relaxed."]}, "run_times": {"this_property": ["Drawing of randomly displaced supercells: 2 s on 4 vCPUs (AMD EPYC).", "r²SCAN single point, 98 runs: from 9 s (36 atoms, 2×2×2 k-mesh) to 34 s (48 atoms, 2×2×2 k-mesh) on 4 vCPUs, summing to 36 min.", "r²SCAN single point, 24 runs: from 7 s (60 atoms, 6 k-points) to 13 s (60 atoms, 12 k-points) on 16 vCPUs (AMD EPYC), summing to 3.7 min.", "r²SCAN DFPT permittivity and Born charges with their ground state (12 atoms, 75 k-points, 75-point k-mesh for the density and further k-points of its own for the field's response): 5 s on 16 vCPUs (AMD EPYC).", "phono3py and FourPhonon, phonon Boltzmann transport with three-phonon scattering and randomly sampled four-phonon processes, after a fit of force constants to given forces (12 atoms, 810 three-phonon q-points): 3.3 min on 16 vCPUs (AMD EPYC).", "Together these used 4.3 vCPU-hours."]}}